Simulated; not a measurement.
{"formula": "C14H8CdN4O4", "space_group": "P2_1/c", "property": "band gap", "method": {"name": "HSE06, without phonons or spin–orbit coupling, but for the values that name the coupling", "program": "dft", "known_error": "In our tests on crystals other than halides to which it gave 4 to 6 eV, HSE06 missed 14 measured band gaps by 0.4 eV on average, nearly always too narrow, and 28 edges of absorption by as much, either way."}, "notes": ["Coordinates of k are in the reciprocal axes of the conventional cell."], "values": {"band_gap_eV": 4.4, "gap_type": "indirect", "valence_top_at": "zone-boundary point k = (0.5, 0, 0)", "conduction_bottom_at": "Γ", "least_direct_gap_eV": 4.55, "least_direct_gap_at": "Γ", "band_gap_with_spin_orbit_eV": 4.4}, "structure": {"cell": {"a": 4.69, "b": 13.343, "c": 10.116, "beta": 99.77}, "sites": [["Cd", "2a", 0, 0, 0], ["C", "4e", 0.0433, 0.1879, 0.6513], ["C", "4e", 0.0283, 0.7133, 0.3498], ["C", "4e", 0.2829, 0.2286, 0.0162], ["C", "4e", 0.3744, 0.0883, 0.5339], ["C", "4e", 0.4157, 0.072, 0.4028], ["C", "4e", 0.4371, 0.0315, 0.7788], ["C", "4e", 0.4593, 0.0162, 0.6328], ["O", "4e", 0.2245, 0.5093, 0.3168], ["O", "4e", 0.3665, 0.5815, 0.651], ["N", "4e", 0.1231, 0.1617, 0.0662], ["N", "4e", 0.2422, 0.1786, 0.5656], ["H", "4e", 0.0324, 0.6249, 0.7978], ["H", "4e", 0.1767, 0.6753, 0.2967], ["H", "4e", 0.3391, 0.1271, 0.3262], ["H", "4e", 0.4326, 0.2123, 0.9489]], "relaxed_in": "r²SCAN+rVV10", "starting_structure": "a measured one from the Crystallography Open Database"}, "ground_state": {"method": "r²SCAN+rVV10", "program": "dft", "energy_above_hull_meV_per_atom": 215, "band_gap_eV": 3.62, "magnetic_order": "none"}, "notes_on_the_results": {"notes": ["Spin–orbit coupling doesn't change the gap in r²SCAN on this structure, and so is taken not to change HSE06's."]}, "run_times": {"this_property": ["HSE06 single point with band energies (62 atoms, 8 k-points, bands at 4 k-points): 29 s on 16 vCPUs (AMD EPYC).", "r²SCAN single point, 2 runs (62 atoms): 9 s (20 k-points) and 23 s (64 k-points) on 16 vCPUs (AMD EPYC).", "r²SCAN single point with band energies, 2 runs (62 atoms, 20 k-points): 16 s (bands at 20 k-points) and 31 s (bands at 57 k-points) on 16 vCPUs (AMD EPYC).", "r²SCAN+SOC single point with band energies (62 atoms, 20 k-points, with a search for the band edges over many further k-points): 36 s on 16 vCPUs (AMD EPYC).", "Together these used 38 vCPU-minutes.", "Of these, the runs added for a study of the band edges with spin–orbit coupling (methods run: r²SCAN, r²SCAN+SOC) used 31 vCPU-minutes.", "A calculation may also rest on runs that weren't added for it."]}}